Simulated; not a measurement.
{"formula": "BeSnN2", "space_group": "I-42d", "property": "electric field gradients and quadrupole couplings", "method": {"name": "r²SCAN", "program": "dft", "known_error": "In our tests on 74 crystals, 83 quadrupole couplings of various elements lay typically 10% from the measured ones, and within 25% four times in five, though small ones can be far off."}, "notes": ["The gradients are for atoms at rest. Vzz is the tensor's principal value of largest size. A coupling is the size of eQVzz/h, for the isotope's tabulated quadrupole moment Q (Stone, IAEA, INDC(NDS)-0833, 2021).", "Spin–orbit coupling is left out, which can move the gradients at and beside Sn. In our tests it moved some heavy elements' by next to nothing, and Bi's in Bi₂Se₃ by over half.", "The remaining notes are on the crystal's structure and ground state.", "The gap in r²SCAN is typically 20 to 30% too narrow, by our tests."], "caution": "The crystal's structure or ground state is in some doubt; see the notes after the results.", "structure": {"cell": {"a": 4.433, "c": 8.963}, "sites": [["Be", "4a", 0, 0, 0], ["Sn", "4b", 0, 0, 0.5], ["N", "8d", 0.1978, 0.25, 0.125]], "relaxed_in": "r²SCAN", "starting_structure": "a calculated one from the Open Quantum Materials Database"}, "values": {"sites": {"Be": {"Vzz_1e21_V_per_m2": -0.118, "asymmetry": 0.0, "isotope": "9Be", "quadrupole_coupling_size_MHz": 0.151, "highest_NQR_line_MHz": 0.076}, "Sn": {"Vzz_1e21_V_per_m2": 2.07, "asymmetry": 0.0}, "N": {"Vzz_1e21_V_per_m2": -4.21, "asymmetry": 0.21, "Vzz_axis": "at 29° to its shortest bond (to Be)", "isotope": "14N", "quadrupole_coupling_size_MHz": 2.08, "highest_NQR_line_MHz": 1.67}}}, "ground_state": {"method": "r²SCAN", "program": "dft", "energy_above_hull_meV_per_atom": 85, "magnetic_order": "none"}, "notes_on_the_results": {"notes": ["By Löwdin's projections, N's p orbital along the axis of Vzz holds 1.54 electrons, and the two across it 1.37 each on average. These counts move charge from anions to cations, so they compare only between sites with like neighbours, and to about 0.03 electron. In our tests an imbalance of under 0.2 electron followed the gradient poorly.", "The remaining notes are on the crystal's structure and ground state.", "Another structure of this formula, one built by analogy with a form of BeSiN₂, in space group Pna2_1, lies 28 meV per atom below the crystal."]}, "run_times": {"this_property": ["r²SCAN single point with electric field gradients (8 atoms, 432 k-points): 7 s on 4 vCPUs (AMD EPYC).", "r²SCAN single point (8 atoms, 432 k-points): 8 s on 4 vCPUs (AMD EPYC).", "Together these used 60 vCPU-seconds."]}}